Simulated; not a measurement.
{"title": "Hydrogen transfer between ligands, on α-cristobalite SiO₂(101) with 4.9 single silanols per nm²: first Sn(NMe₂)₄ binds at O–H and loses NMe₂ as HNMe₂; and in this step one grafted NMe₂ takes a hydrogen from another and leaves as HNMe₂", "sort": "hydrogen transfer between ligands", "process": "Steps of this sort occur in a precursor's thermal decomposition, as in chemical vapour deposition. These molecules and this surface are one of many combinations that were calculated for comparison, and need not be a working process.", "equation": "O–Sn(NMe₂)₃* → O–Sn(NMe₂)(NMeCH₂)* + HNMe₂", "notation": "A star marks what is bound to the surface. The atoms before a grafted atom count the surface's hydrogens that its ligands have taken, and it may be bonded to more. NMe₂ is dimethylamido.", "surface": "α-cristobalite SiO₂(101) with 4.9 single silanols per nm², carrying the product of O–H* + Sn(NMe₂)₄ → O–Sn(NMe₂)₃* + HNMe₂. Its Sn atom is bonded to one O of the face's own", "molecules": ["Sn(NMe₂)₄, tetrakis(dimethylamido)tin (TDMASn)", "HNMe₂, dimethylamine"], "series": [{"series": "on several surfaces: first Sn(NMe₂)₄ binds at X–H and loses NMe₂ as HNMe₂; and in this step one grafted NMe₂ takes a hydrogen from another and leaves as HNMe₂", "what_changes": "the surface", "here": "α-cristobalite SiO₂(101) with 4.9 single silanols per nm²"}, {"series": "on α-cristobalite SiO₂(101) with 4.9 single silanols per nm²: first M(NMe₂)₄ binds at O–H and loses NMe₂ as HNMe₂; and in this step one grafted NMe₂ takes a hydrogen from another and leaves as HNMe₂", "what_changes": "the central atom M", "here": "Sn"}, {"series": "on α-cristobalite SiO₂(101) with 4.9 single silanols per nm²: first SnL₄ binds at O–H and loses L as HL; and in this step one grafted L takes a hydrogen from another and leaves as HL", "what_changes": "the ligand L", "here": "NMe₂"}, {"series": "on α-cristobalite SiO₂(101) with 4.9 single silanols per nm²: first a precursor of Sn binds at O–H and loses NMe₂ as HNMe₂; and in this step one grafted NMe₂ takes a hydrogen from another and leaves as HNMe₂", "what_changes": "the rest of the precursor", "here": "Sn(NMe₂)₄"}], "method": {"slab": "The slab was cut from the bulk crystal, with two sheets of tetrahedra. Its lowest layers are held at the bulk's places, and their cut bonds are capped with H. Its top was annealed with the learned potential PET-MAD-S 1.6, and r²SCAN+rVV10 then chose among several forms. The cell has r²SCAN+rVV10's own lattice constants. For this record DFT relaxed all but the 40 held atoms of the slab's 139 (SnSi₃₂C₆H₃₃N₃O₆₄), in a periodic cell of 12.86 by 12.86 Å at 99° (1.63 nm²) that is 25 Å high.", "dft": "Plane-wave PAW DFT in our DFT code, with a cutoff of 540 eV (around which the plane waves fade out), the Γ point alone, Gaussian smearing of 0.01 eV and a dipole correction. Each gas is one molecule in a box, at the same cutoff. Structures were converged on r²SCAN+rVV10's own forces, to 0.03 eV/Å unless a doubt says otherwise, by our optimiser, in which a learned potential only chooses the next point. Each energy is then a single point with a search for lower electronic states, magnetic ones included. The values in HSE06-D3(BJ), rev-vdW-DF2, RPBE and ωB97M-V are such single points on r²SCAN+rVV10's structures, and not those methods' own minima or saddles. RPBE has no dispersion term, so can put a state that dispersion binds, as it does a large adsorbed molecule, far too high.", "search": "Paths were searched with the potential PET-MAD (PET-MAD-S 1.6, learned from r²SCAN without spin), with D3(BJ) added. From 6 choices of reacting atoms it relaxed 160 poses with the bonds half made, tried to climb from 32 of them to saddles, and drove the bonds from 52 other starts, and found 0 paths. A second learned potential made 165 further searches for saddles. The path that is given began as the second potential's proposal. 3 of the lowest paths were then tried in DFT. The record gives one that runs downhill from the gas if there is one, and otherwise the lowest, preferring those without side reactions. Each saddle has a negative curvature in DFT, and was followed down on both sides. A lower path, or another reaction altogether, may exist.", "clusters": "A value “on a cluster” is the slab's in ωB97M-V, plus the named method's less ωB97M-V's on C4H19N3O2SiSn, which is cut from each structure around the reacting atoms, with H on its 6 cut bonds. A gas is its own cluster. Those runs are our DFT code's, all-electron and scalar-relativistic, with the functionals in x2c-TZVPPall with added diffuse functions, and with no counterpoise correction. CCSD(T) is on restricted Hartree–Fock orbitals, with a frozen core and frozen natural orbitals, in x2c-TZVPPall, and MP2 adds the step to x2c-QZVPPall with diffuse functions, without extrapolating. Whatever the cluster leaves out, such as most of a molecule's binding by dispersion, stays the hybrid's. As a test of the cut, the change from r²SCAN+rVV10 to ωB97M-V in the barrier differs by 0.01 eV between cluster and slab, or 1% of that value.", "zero_point_terms": "They are harmonic, from the vibrations of 19 atoms at and around the reacting bonds, with all the others held. Each is for r²SCAN+rVV10's own states, and needn't suit a method whose value is between others.", "warnings": "The optimiser's points go through the program's interface for dynamics, which can warn of a trajectory's energy whenever the search jumps to an unrelated structure. A real change of electronic state at a given structure shows against its single point, and is then listed as a doubt."}, "known_errors": ["This sort of step hasn't been checked against measurements. Where 17 of our saddles' energies from the gas were set against experiments, mostly for small molecules on silicon and metals, r²SCAN+rVV10 was off by 0.38 eV on average (70% of their mean size), and too low in 16. On the same structures the error was 0.30 eV (55%) in rev-vdW-DF2, 0.28 eV (51%) in RPBE.", "In 97 random steps of this kind, searched with one potential, a second search with twice the tries found a path more than 0.1 eV lower, or one with no barrier, in 16, where barriers averaged 0.9 eV. Three slower ones hadn't ended, and neither search can find a mechanism that wasn't among its routes.", "On our structures, mostly of non-metals, VASP's single points repeated 133 of r²SCAN+rVV10's barriers to 0.008 eV on average (1% of their mean size), and 159 reaction energies to 0.012 eV (1%). A finer k-mesh moved such values by under 0.01 eV on average (under 1%), and by 0.17 eV at most.", "Energies are electronic ones, extrapolated to no smearing, with no zero-point, thermal or entropy terms and no spin–orbit coupling. They hold for this slab and coverage, and the slab's size wasn't varied for this case."], "doubts": ["Some of these results are doubtful; see the notes after them."], "reacting_bonds": {"site_and_mechanism": "from a CH₃ bonded to one N", "bonds_to_form": ["H116–N132", "Sn112–C113"], "bonds_to_break": ["C113–H116"], "bonds_free_to_break_or_stay": ["Sn112–N132"]}, "outcome": "One saddle was found on the path.", "values": [{"quantity": "barrier", "definition": "The energy of the saddle less that of the surface before the step.", "eV": {"r²SCAN+rVV10": 1.94, "CCSD(T) on a cluster": 2.1, "HSE06-D3(BJ)": 2.06, "rev-vdW-DF2": 1.89, "RPBE": 2.14, "ωB97M-V": 2.1}, "agreement": "The slab's 4 methods with dispersion span 0.21 eV, or 11% of r²SCAN+rVV10's value.", "zero_point_term_to_add_eV": {"r²SCAN+rVV10": -0.11}}, {"quantity": "reverse barrier, with further reactions", "definition": "The energy of the saddle less that of the path's end. It isn't that of the equation as written, since other bonds have changed too (in the path's end, H109–N114 formed).", "eV": {"r²SCAN+rVV10": 2.3, "CCSD(T) on a cluster": 2.32, "HSE06-D3(BJ)": 2.24, "rev-vdW-DF2": 2.15, "RPBE": 1.92, "ωB97M-V": 2.4}, "agreement": "The slab's 4 methods with dispersion span 0.25 eV, or 11% of r²SCAN+rVV10's value.", "zero_point_term_to_add_eV": {"r²SCAN+rVV10": -0.25}}, {"quantity": "reaction energy, with further reactions", "definition": "The energy of the products apart less that of the surface before the step. It's negative where the step releases energy. The surface after was relaxed from this path's end, and may not be in its lowest form. It isn't that of the equation as written, since other bonds have changed too (in the surface after the step, H109–N114 formed).", "eV": {"r²SCAN+rVV10": -0.04, "CCSD(T) on a cluster": 0.02, "HSE06-D3(BJ)": -0.09, "rev-vdW-DF2": -0.04, "RPBE": -0.65, "ωB97M-V": -0.04}, "agreement": "The slab's 4 methods with dispersion agree on the sign, and span 0.05 eV. RPBE, without dispersion, has the same sign as r²SCAN+rVV10.", "zero_point_term_to_add_eV": {"r²SCAN+rVV10": 0.04}}, {"quantity": "reaction energy before anything leaves, with further reactions", "definition": "The energy of the path's end less that of the surface before the step. It isn't that of the equation as written, since other bonds have changed too (in the path's end, H109–N114 formed).", "eV": {"r²SCAN+rVV10": -0.36, "CCSD(T) on a cluster": -0.22, "HSE06-D3(BJ)": -0.18, "rev-vdW-DF2": -0.26, "RPBE": 0.23, "ωB97M-V": -0.3}, "agreement": "The slab's 4 methods with dispersion agree on the sign, and span 0.18 eV, or 50% of r²SCAN+rVV10's value. RPBE, without dispersion, has the opposite sign to r²SCAN+rVV10.", "zero_point_term_to_add_eV": {"r²SCAN+rVV10": 0.14}}, {"quantity": "desorption energy of what leaves, with further reactions", "definition": "The energy of the products apart less that of the path's end. It includes the surface's relaxation afterwards, and no barrier to it was searched for. It isn't that of the equation as written, since other bonds have changed too (in the surface after the step, H109–N114 formed; in the path's end, H109–N114 formed).", "eV": {"r²SCAN+rVV10": 0.32, "CCSD(T) on a cluster": 0.25, "HSE06-D3(BJ)": 0.09, "rev-vdW-DF2": 0.22, "RPBE": -0.88, "ωB97M-V": 0.26}, "agreement": "The slab's 4 methods with dispersion agree on the sign, and span 0.23 eV, or 72% of r²SCAN+rVV10's value. RPBE, without dispersion, has the opposite sign to r²SCAN+rVV10.", "zero_point_term_to_add_eV": {"r²SCAN+rVV10": -0.09}}], "rate_constants": {"about": "log₁₀ of rates in s⁻¹ over one saddle at one site, by harmonic transition-state theory. Each takes its method's energies, and r²SCAN+rVV10's quantum vibrations of the atoms that the zero-point terms cover, with those under 50 cm⁻¹ raised to that. The spread is that of the methods with dispersion. It isn't the whole error, since tunnelling, other paths, anharmonic motion and the other atoms' entropy are left out. None is given where a barrier is too low for the theory, or from a molecule that the method binds by under 3kT. They haven't been checked against measurements, and aren't rates of growth or etching.", "tables": [{"of": "From the surface before the step over the saddle.", "rates": [{"celsius": 100, "log10_per_second": {"r²SCAN+rVV10": -12.4, "CCSD(T) on a cluster": -14.6, "HSE06-D3(BJ)": -14.2, "rev-vdW-DF2": -11.8, "RPBE": -15.2, "ωB97M-V": -14.6}, "spread_in_decades": 2.8}, {"celsius": 200, "log10_per_second": {"r²SCAN+rVV10": -7.2, "CCSD(T) on a cluster": -8.9, "HSE06-D3(BJ)": -8.6, "rev-vdW-DF2": -6.7, "RPBE": -9.4, "ωB97M-V": -8.9}, "spread_in_decades": 2.2}, {"celsius": 300, "log10_per_second": {"r²SCAN+rVV10": -3.8, "CCSD(T) on a cluster": -5.2, "HSE06-D3(BJ)": -4.9, "rev-vdW-DF2": -3.4, "RPBE": -5.6, "ωB97M-V": -5.2}, "spread_in_decades": 1.8}, {"celsius": 400, "log10_per_second": {"r²SCAN+rVV10": -1.4, "CCSD(T) on a cluster": -2.6, "HSE06-D3(BJ)": -2.4, "rev-vdW-DF2": -1.1, "RPBE": -3.0, "ωB97M-V": -2.6}, "spread_in_decades": 1.5}]}]}, "states": {"about": "All of these are r²SCAN+rVV10's, unless a key names another method. An atom's number is its place in the cell, and a bonded neighbour is any atom within about 1.3 times the sum of the covalent radii, which at a saddle can be a mere contact. Energies count from the surface before the step, with any arriving gas far away. An imaginary wavenumber is from DFT's curvature along a direction that the optimiser's model gave, so its size is a lower limit. Stiff vibrations are the harmonic ones above 1300 cm⁻¹, of the atoms around the reacting bonds alone. A slab's gap and edges are those of the whole thin slab at its k-points, surface states and underside included, so they aren't the material's own. Where a molecule has no bound empty level, its LUMO is a state of its box. The dipole is the whole cell's, and is positive where its positive end is on top.", "in_order": [{"state": "the surface before the step", "is": "a minimum", "energy_eV": 0.0, "lengths_Å": {"H116–N132": 2.88, "Sn112–C113": 2.97, "C113–H116": 1.09, "Sn112–N132": 2.01}, "bonded_neighbours_Å": {"Sn112": "O98 1.95, N132 2.01, N123 2.04, N114 2.06", "C113": "H116 1.09, H117 1.09, H118 1.10, N114 1.47", "H116": "C113 1.09", "N132": "C133 1.45, C131 1.45, Sn112 2.01"}, "bader_charges_e": {"Sn112": 2.22, "C113": 0.36, "H116": 0.01, "N132": -1.25}, "gap_eV": {"r²SCAN+rVV10": 3.51, "HSE06-D3(BJ)": 4.59}, "band_edges_from_the_vacuum_eV": {"r²SCAN+rVV10": {"highest_filled": -5.1, "lowest_empty": -1.59}, "HSE06-D3(BJ)": {"highest_filled": -5.77, "lowest_empty": -1.18}}, "dipole_e_Å": 0.83}, {"state": "the path's start", "is": "a minimum", "energy_eV": 0.0, "lengths_Å": {"H116–N132": 2.74, "Sn112–C113": 2.99, "C113–H116": 1.09, "Sn112–N132": 2.02}}, {"state": "the saddle", "is": "a saddle", "energy_eV": 1.94, "lengths_Å": {"H116–N132": 1.13, "Sn112–C113": 2.53, "C113–H116": 1.75, "Sn112–N132": 2.2}, "angles_deg": {"C113–H116–N132": 147, "Sn112–N132–H116": 80, "H116–C113–Sn112": 62, "N132–Sn112–C113": 71}, "imaginary_wavenumber_per_cm": 361, "bonded_neighbours_Å": {"Sn112": "O98 1.97, N114 2.03, N123 2.04, N132 2.20, C113 2.53", "C113": "H117 1.10, H118 1.10, N114 1.52, Sn112 2.53", "H116": "N132 1.13", "N132": "H116 1.13, C133 1.46, C131 1.46, Sn112 2.20"}, "bader_charges_e": {"Sn112": 2.21, "C113": -0.11, "H116": 0.43, "N132": -1.19}, "gap_eV": {"r²SCAN+rVV10": 2.39, "HSE06-D3(BJ)": 3.31}, "dipole_e_Å": 0.44}, {"state": "the path's end", "is": "a minimum", "energy_eV": -0.36, "lengths_Å": {"H116–N132": 1.02, "Sn112–C113": 2.2, "C113–H116": 3.7, "Sn112–N132": 2.26}, "bonded_neighbours_Å": {"Sn112": "O98 1.99, O105 2.13, N123 2.14, N132 2.26, C113 2.20", "C113": "H118 1.09, H117 1.10, N114 1.44, Sn112 2.20", "H116": "N132 1.02", "N132": "H116 1.02, C133 1.47, C131 1.48, Sn112 2.26"}, "bader_charges_e": {"Sn112": 2.17, "C113": 0.06, "H116": 0.41, "N132": -1.11}, "gap_eV": {"r²SCAN+rVV10": 3.6, "HSE06-D3(BJ)": 4.52}, "dipole_e_Å": 1.05, "other_bonds_since_the_reactants": "O105–Sn112 and H109–N114 formed, and O105–H109 and Sn112–N114 parted"}, {"state": "the surface after the step", "is": "a minimum", "lengths_Å": {"Sn112–C113": 2.17}, "stiff_vibrations_per_cm": [1424, 1479, 2965, 3093, 3467], "bonded_neighbours_Å": {"Sn112": "O98 1.95, O105 1.95, N123 2.05, C113 2.17", "C113": "H117 1.09, H118 1.10, N114 1.46, Sn112 2.17"}, "bader_charges_e": {"Sn112": 2.18, "C113": 0.01}, "gap_eV": {"r²SCAN+rVV10": 4.19, "HSE06-D3(BJ)": 5.21}, "band_edges_from_the_vacuum_eV": {"r²SCAN+rVV10": {"highest_filled": -5.72, "lowest_empty": -1.53}, "HSE06-D3(BJ)": {"highest_filled": -6.39, "lowest_empty": -1.18}}, "dipole_e_Å": 1.1, "other_bonds_since_the_reactants": "O105–Sn112 and H109–N114 formed, and O105–H109 and Sn112–N114 parted"}, {"state": "the leaving gas", "is": "a molecule of C₂H₇N", "lengths_Å": {"H116–N132": 1.01}, "bonded_neighbours_Å": {"H116": "N132 1.01", "N132": "H116 1.01, C131 1.45, C133 1.45"}, "bader_charges_e": {"H116": 0.34, "N132": -1.03}, "homo_lumo_gap_eV": {"r²SCAN+rVV10": 5.15, "HSE06-D3(BJ)": 5.61}}]}, "structures": {"about": "Positions in Å of the reacting groups and the atoms that hold them, with the vacuum along +z. The slab is periodic in its plane, so two bonded atoms may be printed a cell apart. The minima and saddles are r²SCAN+rVV10's.", "the path's start": "O98 1.26 11.40 13.76; O105 0.82 14.86 14.21; Sn112 1.61 11.39 15.69; C113 1.18 13.94 17.17; N114 1.97 13.37 16.08; H116 0.17 13.53 17.17; H117 1.11 15.02 17.03; H118 1.63 13.75 18.15; N123 3.20 10.11 15.86; C131 -1.30 10.76 15.66; N132 -0.14 10.88 16.54; C133 -0.13 9.86 17.57; H134 -1.30 11.55 14.91; H135 -2.22 10.87 16.25; H136 -1.36 9.79 15.14; H137 0.77 9.94 18.19; H138 -0.17 8.83 17.17; H139 -0.99 9.99 18.24", "the saddle": "O98 1.37 11.30 13.80; O105 0.89 14.83 14.25; Sn112 2.31 11.67 15.49; C113 2.33 13.50 17.24; N114 2.64 13.65 15.76; H116 0.92 12.48 17.13; H117 1.88 14.43 17.60; H118 3.27 13.37 17.79; N123 3.36 9.95 15.81; C131 -0.80 12.00 15.82; N132 0.40 11.64 16.58; C133 0.19 10.52 17.50; H134 -0.58 12.86 15.19; H135 -1.62 12.24 16.50; H136 -1.10 11.17 15.18; H137 1.10 10.37 18.10; H138 -0.03 9.60 16.96; H139 -0.64 10.74 18.18", "the path's end": "O98 1.25 11.57 13.71; O105 0.82 14.49 14.03; Sn112 1.98 12.95 14.93; C113 3.33 14.56 15.60; N114 4.65 14.37 15.06; H116 -0.27 13.81 16.04; H117 2.84 15.50 15.34; H118 3.36 14.47 16.69; N123 3.07 11.37 15.88; C131 -0.85 11.87 15.81; N132 0.13 12.89 16.23; C133 0.45 12.78 17.67; H134 -1.11 12.03 14.76; H135 -1.75 11.93 16.42; H136 -0.40 10.88 15.91; H137 1.14 13.58 17.96; H138 0.93 11.82 17.85; H139 -0.45 12.85 18.28"}, "notes_on_the_results": {"doubts": ["By the path's end, H109–N114 formed, and O105–H109 parted too. The equation doesn't show that, and the energies include it.", "Another proposed path, which might be lower, came to nothing in DFT. What stays took another site."]}, "run_times": ["search for the lowest product with the learned potential PET-MAD and D3(BJ), 2 runs (139 to 149 atoms): 533 to 1,039 s each on 16 vCPUs (AMD EPYC).", "first guesses at the step's saddles with the learned potential PET-MAD and D3(BJ), 2 runs (139 to 149 atoms): 558 to 679 s each on 16 vCPUs (AMD EPYC).", "relaxations with a learned potential, and not DFT, 2 runs (129 to 139 atoms): 28 to 41 s each on one shared H100.", "checks of the proposed structures with the learned potential PET-MAD and D3(BJ), 2 runs (139 to 149 atoms): 77 to 297 s each on 8 vCPUs (AMD EPYC, Intel Xeon).", "r²SCAN+rVV10 relaxation in our DFT code, with the learned potential PET-MAD choosing the steps, 7 runs (112 to 139 atoms): 32 to 368 s each on 16 vCPUs (AMD EPYC).", "r²SCAN+rVV10 single point in our DFT code, with a search for lower electronic states, 10 runs (112 to 139 atoms): 43 to 146 s each on 16 vCPUs (AMD EPYC, AMD EPYC 9755, Intel Xeon).", "r²SCAN+rVV10 relaxation of a molecule in our DFT code, with the learned potential PET-MAD choosing the steps (37 atoms): 37 s on 16 vCPUs (AMD EPYC).", "r²SCAN+rVV10 single point of a molecule in our DFT code, with a search for lower electronic states (37 atoms): 30 s on 16 vCPUs (AMD EPYC).", "search for the step's paths with the learned potential PET-MAD and D3(BJ) (139 atoms): 9,251 s on 16 vCPUs (AMD EPYC).", "searches for saddles and their ends with a learned potential, and not DFT, 3 runs (139 atoms): 35 to 195 s each on one shared H100.", "turning groups about their bonds, with no energies: 3 s on 4 vCPUs (AMD EPYC).", "r²SCAN+rVV10 search for saddles and their ends in our DFT code, with the learned potential PET-MAD choosing the steps (139 atoms): 2,585 s on 16 vCPUs (Intel Xeon 6975P-C).", "r²SCAN+rVV10 relaxation of a molecule in our DFT code, with the learned potential PET-MAD choosing the steps, 2 runs (10 atoms): 21 to 36 s each on 8 vCPUs (AMD EPYC, Intel Xeon).", "r²SCAN+rVV10 single point of a molecule in our DFT code, with a search for lower electronic states, 2 runs (10 atoms): 19 to 28 s each on 8 vCPUs (AMD EPYC, Intel Xeon).", "rev-vdW-DF2 single point of a molecule in our DFT code, with a search for lower electronic states (10 atoms): 15 s on 8 vCPUs (AMD EPYC).", "RPBE single point of a molecule in our DFT code, with a search for lower electronic states (10 atoms): 8 s on 8 vCPUs (AMD EPYC).", "HSE06-D3(BJ) single point of a molecule in our DFT code, with a search for lower electronic states (10 atoms): 19 s on 8 vCPUs (AMD EPYC).", "ωB97M-V single point of a molecule in our DFT code, with a search for lower electronic states (10 atoms): 45 s on 8 vCPUs (AMD EPYC).", "rev-vdW-DF2 single point in our DFT code, with a search for lower electronic states (139 atoms): 67 s on 16 vCPUs (Intel Xeon).", "RPBE single point in our DFT code, with a search for lower electronic states (139 atoms): 41 s on 16 vCPUs (Intel Xeon).", "HSE06-D3(BJ) single point in our DFT code, with a search for lower electronic states (139 atoms): 21 s on one H200.", "ωB97M-V single point in our DFT code, with a search for lower electronic states (139 atoms): 33 s on one H200.", "rev-vdW-DF2 single points on 3 structures in our DFT code, with a search for lower electronic states (139 atoms): 121 s on 16 vCPUs (AMD EPYC).", "RPBE single points on 3 structures in our DFT code, with a search for lower electronic states (139 atoms): 87 s on 16 vCPUs (AMD EPYC).", "HSE06-D3(BJ) single points on 3 structures in our DFT code, with a search for lower electronic states (139 atoms): 1,148 s on 16 vCPUs (Intel Xeon).", "ωB97M-V single points on 3 structures in our DFT code, with a search for lower electronic states (139 atoms): 1,526 s on 16 vCPUs (AMD EPYC).", "r²SCAN+rVV10 force constants by finite differences in our DFT code, 4 runs (129 to 139 atoms): 923 to 2,553 s each on 16 vCPUs (AMD EPYC, Intel Xeon).", "r²SCAN+rVV10 force constants by finite differences in our DFT code (10 atoms): 179 s on 8 vCPUs (AMD EPYC).", "single points of a molecule or a capped cluster in HSE06-D3(BJ), ωB97M-V, r²SCAN+rVV10, in a triple-zeta basis, in our DFT code, 5 runs (10 to 30 atoms): 3 to 45 s each on 8 vCPUs (AMD EPYC, Intel Xeon).", "CCSD(T) of a molecule or a capped cluster in a triple-zeta basis, with MP2 in a quadruple-zeta one, in our DFT code, 3 runs (30 atoms): 259 to 552 s each on 32 vCPUs (AMD EPYC 9755, Intel Xeon).", "CCSD(T) of a molecule or a capped cluster in a triple-zeta basis, with MP2 in a quadruple-zeta one, in our DFT code (20 atoms): 134 s on 16 vCPUs (Intel Xeon).", "CCSD(T) of a molecule or a capped cluster in a triple-zeta basis, with MP2 in a quadruple-zeta one, in our DFT code (10 atoms): 10 s on 8 vCPUs (AMD EPYC)."]}